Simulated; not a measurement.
{"formula": "Y3Rh4Zn", "space_group": "R-3m", "property": "optical response and colour of a metal", "method": {"name": "r²SCAN", "program": "dft", "known_error": "In our tests on 21 metals, its reflectance near 633 nm missed the measured one by 4 percentage points in the median, but by 19 to 28 in copper, TiN and AuAl₂, and in an earlier test by 38 in VN."}, "notes": ["The spectrum is that of independent particles, without local fields or spin–orbit coupling. The free electrons' damping isn't calculated, but taken as 0.1 eV. The transitions between bands are smeared by 0.1 eV, and their lifetimes, which would smooth peaks and dips, are left out.", "A reflectance is a flat surface's at normal incidence, and the colour is that of its mirror reflection in daylight. They and ε are means over polarisations. The film is free-standing and has that mean ε, and the sunlight is AM1.5G. The sphere is far smaller than the wavelength, and a value for a range is a mean over photon energy.", "The lowest plasmon is taken as the first energy at which ε₁ rises through zero with an ε₂ under 2, or under 5 if that zero is sharp. The strongest peak of energy loss can lie far higher. Over 8 eV ε₁ often grazes zero, so the plasmon can be many eV wide, and another zero could have counted. Its energy hasn't been tested against measurement."], "values": {"unscreened_plasma_energy_of_free_electrons_eV": 4.59, "polarisation_of_plasmon_and_onset": "none, as they are those of the mean ε", "lowest_plasmon_eV": 12.0, "interband_onset_eV": null, "reflectance_percent": {"450 nm": 40, "550 nm": 46, "633 nm": 55, "650 nm": 56}, "permittivity_at_633_nm": {"ε1": -4.3, "ε2": 13}, "interband_ε2": {"0.5 eV": 64, "0.75 eV": 41, "1 eV": 40, "1.25 eV": 32, "1.5 eV": 19, "2 eV": 12, "3 eV": 11, "5 eV": 11}, "plasmonic_quality_−ε1/ε2_at_633_nm": 0.33, "colour_CIELAB": {"L*": 74, "a*": 5, "b*": 8, "C*": 9}, "sunlight_absorbed_by_an_opaque_piece_percent": 42, "daylight_through_a_10_nm_film_percent": 37, "width_of_hyperbolic_range_eV": 0.0, "absorption_of_a_small_sphere_in_water_um2_per_um3": {"400 to 700 nm": 20, "700 to 1350 nm": 5.6}, "mean_interband_ε2_from_800_to_2500_nm": 38}, "structure": {"cell": {"a": 4.686, "c": 22.944}, "sites": [["Y", "3a", 0, 0, 0], ["Y", "6c", 0, 0, 0.2422], ["Rh", "6c", 0, 0, 0.1245], ["Rh", "6c", 0, 0, 0.3784], ["Zn", "3b", 0, 0, 0.5]], "relaxed_in": "r²SCAN", "starting_structure": "a guess, made by putting other elements into a known structure and scaling its cell"}, "ground_state": {"method": "r²SCAN", "program": "dft", "energy_above_hull_meV_per_atom": 38, "magnetic_order": "none"}, "notes_on_the_results": {"notes": ["The free electrons' plasma energy is 4.59 eV (4.5 across c and 4.7 along c). The mean ε₁ first rises through zero at 2.38 eV, but with an ε₂ of 10 that is too damped to count as a plasmon. The lowest zero that is sharp, or has little loss, is the plasmon at 12.00 eV.", "Up to 8 eV, the mean ε₂ of the transitions between bands has a local peak of 65 at 0.5 eV. It is already over 1 at 0.3 eV, the lowest energy that is looked at, so no onset is given. A clear window, in which it stays under 1 just above the plasmon, is looked for only where the plasmon lies under 5 eV.", "The absorption of a small sphere of it in water has no strong, clear peak between 0.5 and 5 eV, but rises to 46 μm² per μm³ by 5 eV. The sphere's plasmon needs ε₁ near −3.5 and a small ε₂.", "From 3.77 eV to 4.02 eV, ε₁ is negative for one polarisation and positive for another, and that is the widest of several such stretches. But to count as hyperbolic it has to be larger in size than ε₂ in both, and no such range is 0.05 eV wide. Within that stretch it comes nearest at 3.88 eV, where ε is 1.6 + 12i across c and −0.54 + 10i along c."]}, "run_times": {"this_property": ["r²SCAN single point with independent-particle optics (8 atoms, 500 k-points, 135 bands, k·p interpolation between the k-points): 1.7 min on 4 vCPUs (AMD EPYC)."]}}